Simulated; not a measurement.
{"formula": "CoRhSb2", "space_group": "Pnnm", "property": "band gap", "method": {"name": "HSE06, without phonons or spin–orbit coupling", "program": "dft", "known_error": "In our tests HSE06 closed several narrow gaps, of up to 0.3 eV, and an optical one of 0.75 eV. A zero can also be false where the real crystal has a lower symmetry."}, "notes": ["The run keeps the crystal's symmetry, so it could miss a gap that needs orbitals or charges to order.", "The remaining notes are on the crystal's structure and ground state.", "r²SCAN puts the magnetic metals Cr, Fe and Co too low in energy beside many of their compounds, so one that has been made can seem unstable, most of all where that element is among its competing phases.", "r²SCAN can give a metal moments that are too large, or that the real one lacks, and can choose the wrong order."], "values": {"band_gap_eV": 0.0}, "structure": {"cell": {"a": 5.411, "b": 6.812, "c": 3.945}, "sites": [["Co", "2a", 0, 0, 0], ["Rh", "2d", 0, 0.5, 0.5], ["Sb", "4g", 0.2588, 0.336, 0]], "relaxed_in": "r²SCAN", "starting_structure": "a calculated one from the Open Quantum Materials Database"}, "ground_state": {"method": "r²SCAN", "program": "dft", "energy_above_hull_meV_per_atom": 128, "band_gap_eV": 0.0, "band_gap_with_spin_orbit_eV": 0.0, "magnetic_order": "antiferromagnetic"}, "run_times": {"this_property": ["HSE06 single point with band energies (16 atoms, 60 k-points, bands at 12 k-points, spin-polarised): 3.5 min on 16 vCPUs (Intel Xeon).", "HSE06 single point (16 atoms, 60 k-points, spin-polarised): 3.0 min on 16 vCPUs (Intel Xeon).", "Together these used 1.7 vCPU-hours."]}}